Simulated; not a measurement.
{"formula": "Li2CaThS4", "space_group": "P2/m", "property": "Bader charges", "method": {"name": "r²SCAN, with Bader's analysis of the density", "program": "our DFT code", "known_error": "In our tests on over 100 crystals, our DFT code's and VASP's mean charges of an element differed by 0.01 e in the median, and by about 0.3 e at most, in perchlorates, where our DFT code's match a calculation with all the electrons."}, "notes": ["A Bader charge is not an oxidation state: in a salt it's usually smaller, and in an alloy it also counts how the atoms share the space.", "Our own script averages the atoms' charges, and gives any maximum of the density on a bond between two like atoms of a non-metal or metalloid to those atoms.", "The values leave out spin–orbit coupling.", "The remaining notes are on the crystal's structure and ground state.", "The gap in r²SCAN is typically 20 to 30% too narrow, by our tests."], "values": {"mean_charges_e": {"Li": 0.91, "Ca": 1.51, "Th": 2.35, "S": -1.42}, "mean_basin_volumes_Å3": {"Li": 4.1, "Ca": 13.1, "Th": 20.4, "S": 33.1}}, "structure": {"cell": {"a": 6.562, "b": 4.075, "c": 6.904, "beta": 109.43}, "sites": [["Li", "1a", 0, 0, 0], ["Li", "1f", 0, 0.5, 0.5], ["Ca", "1e", 0.5, 0.5, 0], ["Th", "1g", 0.5, 0, 0.5], ["S", "2m", 0.2488, 0, 0.7477], ["S", "2n", 0.2454, 0.5, 0.2574]], "relaxed_in": "r²SCAN", "starting_structure": "a calculated one from the Alexandria database"}, "ground_state": {"method": "r²SCAN", "program": "our DFT code", "energy_above_hull_meV_per_atom": 44, "magnetic_order": "none"}, "run_times": {"this_property": ["Our DFT code, r²SCAN single point with Bader charges (8 atoms, 224 k-points): 17 s on 4 vCPUs (Intel Xeon)."]}}